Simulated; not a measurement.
{"formula": "Bi4Ta2O11", "space_group": "P-1", "property": "surface energy and band edges", "of": {"face": "(1 0 1)", "termination": "2 O (out of BiO2), with Bi (out of BiO2) at 0.58 Å and Bi at 0.89 Å beneath it as cut"}, "method": {"name": "r²SCAN on a slab, with HSE06 for the band edges that are marked so", "program": "dft", "known_error": "In our tests on ten faces, ionisation energies were on average 0.4 eV off in HSE06 and 0.8 in r²SCAN, and up to 1.1 and 1.7 too low (MgO), and seven faces' affinities 0.3 and 0.4 eV off on average, and up to 0.9 and 1.2; the surface energy is untested."}, "notes": ["The cut isn't flat, but goes round some atoms.", "The slab is bare and stoichiometric. A learned potential (PET-OMat) chose its cut and starting positions, from which r²SCAN relaxed it, with its middle held. A reconstruction may have been missed.", "The remaining notes are on the crystal's structure and ground state.", "With spin–orbit coupling a gap in r²SCAN is usually too narrow, so it needn't be nearer the real one than the gap without."], "caution": "The crystal's structure or ground state is in some doubt; see the notes after the results.", "values": {"surface_energy_J_per_m2": 0.57, "ionisation_energy_eV": 5.76, "electron_affinity_eV": 2.47, "ionisation_energy_hse06_eV": 6.27, "electron_affinity_hse06_eV": 2.2, "gap_at_face_eV": 3.29, "tensile_surface_stress_averaged_over_directions_N_per_m": 0.7, "outer_atoms_move_out_from_slab_middle_A": {"O": {"least": -0.15, "greatest": 0.03}}}, "structure": {"cell": {"a": 6.613, "b": 7.668, "c": 9.942, "alpha": 79.01, "beta": 89.57, "gamma": 89.87}, "sites": [["Bi", "2i", 0.0679, 0.0488, 0.3169], ["Bi", "2i", 0.1096, 0.5459, 0.3317], ["Bi", "2i", 0.2491, 0.8732, 0.023], ["Bi", "2i", 0.2644, 0.3749, 0.0196], ["Ta", "2i", 0.4105, 0.2024, 0.6906], ["Ta", "2i", 0.4155, 0.703, 0.6865], ["O", "2i", 0.0408, 0.0875, 0.1049], ["O", "2i", 0.0947, 0.6131, 0.118], ["O", "2i", 0.1316, 0.2576, 0.651], ["O", "2i", 0.1315, 0.6565, 0.673], ["O", "2i", 0.2832, 0.2691, 0.2623], ["O", "2i", 0.2862, 0.8542, 0.2629], ["O", "2i", 0.3428, 0.9464, 0.713], ["O", "2i", 0.3884, 0.1754, 0.8947], ["O", "2i", 0.4123, 0.6335, 0.9014], ["O", "2i", 0.4821, 0.4537, 0.685], ["O", "2i", 0.4941, 0.7823, 0.4998]], "relaxed_in": "r²SCAN", "starting_structure": "a calculated one from the Materials Project", "slab": {"atoms": 102, "thickness_A": 16.5, "surface_cell": {"a": 7.67, "b": 11.9, "gamma": 80.9}}}, "ground_state": {"method": "r²SCAN", "program": "dft", "energy_above_hull_meV_per_atom": 0, "magnetic_order": "none"}, "notes_on_the_results": {"notes": ["The cut breaks 4.4 Bi–O (2.28 to 2.54 Å) and 4.4 Ta–O (2.08 to 2.09 Å) bonds per nm², besides 2.2 Bi–O (2.70 Å) contacts, for the two new faces together.", "The values leave out spin–orbit coupling, which takes the crystal's gap from 3.29 to 2.91 eV, and can move both band edges.", "The remaining notes are on the crystal's structure and ground state.", "The ground state's band edges weren't searched for again with spin–orbit coupling, so its gap with that may be too wide.", "Without spin–orbit coupling, a wide gap in r²SCAN of an oxide of Bi is typically within about 10% of the measured edge of absorption."]}, "run_times": {"this_property": ["The learned potential PET-OMat, first guess at the structure, which DFT may not use (34 atoms): 13 s on 4 vCPUs (AMD EPYC).", "The learned potential PET-OMat, screening and relaxations of candidate slabs, 4 runs: from 79 s (at most 128 atoms, 1 face) to 9.7 min (at most 128 atoms, 13 faces) on 16 vCPUs, summing to 18 min.", "r²SCAN relaxation in a fixed cell, 6 runs (cell with vacuum): from 40 s (68 atoms, 6 k-points, 10 steps) to 2.8 min (102 atoms, 6 k-points, 10 steps) on 16 vCPUs, summing to 8.6 min.", "r²SCAN relaxation in a fixed cell (68 atoms, 9 k-points, cell with vacuum, 12 steps): 5 s on one H100 GPU.", "r²SCAN single point, 4 runs: from 16 s (34 atoms, 30 k-points) to 69 s (68 atoms, 6 k-points, cell with vacuum) on 4 vCPUs, summing to 3.0 min.", "r²SCAN single point, 8 runs (cell with vacuum): from 17 s (68 atoms, 4 k-points) to 62 s (102 atoms, 12 k-points) on 16 vCPUs, summing to 4.3 min.", "r²SCAN single point (102 atoms, 12 k-points, cell with vacuum): 5 s on one H100 GPU.", "r²SCAN single point with band energies (102 atoms, 6 k-points, bands at 17 k-points, cell with vacuum): 6 s on one H100 GPU.", "r²SCAN single point with band energies, 3 runs: from 10 s (34 atoms, 18 k-points, bands at 1 k-point) to 1.8 min (102 atoms, 12 k-points, bands at 17 k-points, cell with vacuum) on 16 vCPUs, summing to 3.6 min.", "r²SCAN single point with band energies (34 atoms, 18 k-points, bands at 1 k-point): 15 s on 4 vCPUs (AMD EPYC 9R45).", "HSE06 single point with band energies (34 atoms, 18 k-points, bands at 2 k-points): 86 s on 16 vCPUs (Intel Xeon).", "HSE06 single point (68 atoms, 4 k-points, cell with vacuum): 25 min on 32 vCPUs (AMD EPYC).", "HSE06 single point, 2 runs (68 atoms, 4 k-points, cell with vacuum): 82 min to 1.7 h each on 16 vCPUs (AMD EPYC).", "Together these used 72 vCPU-hours and 15 s of an H100.", "These runs were for 4 cuts of its faces together."]}}